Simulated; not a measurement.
{"formula": "Cr23C6", "space_group": "Fm-3m", "property": "relaxed structure and ground state", "method": {"name": "r²SCAN+rVV10", "program": "dft", "in_general": "The crystal is relaxed with density functional theory in a plane-wave PAW code, using r²SCAN+rVV10, with spin. That is r²SCAN, a meta-GGA functional, with the nonlocal rVV10 term for dispersion forces. DFT starts from a learned potential's guess (PET-MAD or PET-OMat) where that lies near the starting structure, and from the starting structure too where the guess goes far. A few collinear magnetic orders are tried wherever a moment survives, and the relaxation keeps the starting symmetry unless such an order lowers it. All this is at 0 K, for perfectly ordered crystals, without zero-point energy, spin–orbit coupling or a Hubbard U.", "caveats": ["In our tests, without rVV10, r²SCAN made most magnetic metals' net moments too large, a few by over half. A weak moment can be several times too large, and even a large one may not be real.", "r²SCAN puts the magnetic metals Cr, Fe and Co too low in energy beside many of their compounds, so one that has been made can seem unstable, most of all where that element is among its competing phases. In our tests, the formation energies of CoSb, Co₂P, Zr₂Co, HfCo₂, FeGe, FeSi and Cr₃Si lay about 0.1 to 0.2 eV per atom above measured ones, but those of Pt's alloys with Cr or Fe (CrPt₃, FePt, FePt₃ and Fe₃Pt) lay about as far below."]}, "notes": ["r²SCAN puts the magnetic metals Cr, Fe and Co too low in energy beside many of their compounds, so one that has been made can seem unstable, most of all where that element is among its competing phases. In our tests, the formation energies of CoSb, Co₂P, Zr₂Co, HfCo₂, FeGe, FeSi and Cr₃Si lay about 0.1 to 0.2 eV per atom above measured ones, but those of Pt's alloys with Cr or Fe (CrPt₃, FePt, FePt₃ and Fe₃Pt) lay about as far below.", "In our tests, without rVV10, r²SCAN made most magnetic metals' net moments too large, a few by over half. A weak moment can be several times too large, and even a large one may not be real."], "caution": "Some of these results are doubtful; see the notes after them.", "structure": {"cell": {"a": 10.62}, "sites": [["Cr", "4a", 0, 0, 0], ["Cr", "8c", 0.25, 0.25, 0.25], ["Cr", "32f", 0.3817, 0.3817, 0.3817], ["Cr", "48h", 0, 0.1697, 0.1697], ["C", "24e", 0.2736, 0, 0]], "relaxed_in": "r²SCAN+rVV10", "starting_structure": "a measured one from the Crystallography Open Database", "before_relaxation": {"space_group": "Fm-3m", "cell": {"a": 10.65}, "sites": [["Cr", "4a", 0, 0, 0], ["Cr", "8c", 0.25, 0.25, 0.25], ["Cr", "32f", 0.3809, 0.3809, 0.3809], ["Cr", "48h", 0, 0.1699, 0.1699], ["C", "24e", 0.2765, 0, 0]]}}, "values": {"volume_Å3_per_atom": 10.33, "density_g_per_cm3": 7.03, "formation_energy_eV_per_atom": 0.071, "cohesive_energy_eV_per_atom": 4.5, "band_gap_eV": 0.0, "magnetic_order": "ferrimagnetic", "net_spin_moment_μB_per_formula_unit": 1.61, "largest_atomic_spin_moment_μB": 2.17}, "measured": ["Measured at an unlisted temperature: a = 10.650 Å (Bowman et al., Acta Crystallographica B 28, 3102, 1972; COD 2107332). The relaxed volume is 0.8% smaller. In the measured cell, the relaxed fractional coordinates put every atom within 0.04 Å of its measured place."], "notes_on_the_results": {"notes": ["Relaxed Cr₂₃C₆: space group Fm-3m, 29 atoms in the primitive cell, 10.33 Å³ per atom, 7.03 g/cm³", "Neighbours: Cr1 has 12 Cr at 2.55 Å. Cr2 has 16 Cr (4 at 2.42 and 12 at 2.92 Å). Cr3 has 3 C at 2.12 Å and 10 Cr (1 at 2.42, 3 at 2.51 and 6 at 2.64 Å). Cr4 has 2 C at 2.11 Å (153° apart) and 12 Cr at 2.41 to 2.92 Å. C has 8 Cr (4 at 2.11 and 4 at 2.12 Å) [CCr₈ square antiprism].", "Formation energy: 0.071 eV per atom, from antiferromagnetic bcc Cr (space group Im-3m) and graphite (space group P6_3/mmc).", "Cohesive energy: 4.50 eV per atom, from free atoms. The elements' own are Cr 3.75, C 7.71.", "Magnetism: undecided, since the lowest states are too close to rank with confidence. One has a net moment of 0.8 μB per formula unit, and the results here are for another, which is ferrimagnetic, with a net moment of 1.61 μB per formula unit (μ₀M = 0.063 T). Spins are opposed in all of the Cr4–Cr4 pairs at 2.41 Å and in all of the Cr2–Cr3 pairs at 2.42 Å. The moments within atomic spheres, whose radii are about 0.4 of each atom's shortest bond and so grow with it, are Cr1 2.13; Cr2 2.04 and −2.17; Cr3 ±1.69, ±1.66 and ±1.61; Cr4 −1.31 to 1.31 μB.", "This is the lowest state found from 98 collinear starts. On one structure close to the final one, rougher runs with fewer k-points give the states these energies in meV per Cr, by the share of pairs that are opposed: this order (all of Cr4–Cr4 at 2.41 Å, all of Cr2–Cr3 at 2.42 Å, all of Cr3–Cr3 at 2.51 Å and half of Cr1–Cr4 at 2.55 Å), −43; all of Cr2–Cr3 at 2.42 Å and all of Cr3–Cr3 at 2.51 Å (1.6 to 2.1 μB on only 48% of the Cr), −41; all of Cr4–Cr4 at 2.41 Å, all of Cr2–Cr3 at 2.42 Å, half of Cr3–Cr3 at 2.51 Å and all of Cr1–Cr4 at 2.55 Å (0.4 to 2.0 μB on only 74% of the Cr), −11.6; none of Cr4–Cr4 at 2.41 Å, all of Cr2–Cr3 at 2.42 Å, none of Cr3–Cr3 at 2.51 Å and all of Cr1–Cr4 at 2.55 Å (0.3 to 2.0 μB on Cr), 0. With each relaxed and with the full k-points, this state lies 27 meV per Cr below the state that parallel spins led to. Some spins of a parallel start turned over by themselves, so there is no relaxed parallel state to compare with. The list leaves out further states, from +3.6 up.", "This order shifts atoms by up to 0.05 Å, which is averaged out in the structure above.", "Band gap (r²SCAN+rVV10): none, so it is a metal. The density of states at the Fermi level, averaged over about 0.1 eV, is 0.53 per eV per atom. Its spin polarisation is 22%, in favour of the minority spin."]}, "run_times": {"this_calculation": ["The learned potential PET-OMat, first guess at the structure, which DFT may not use (29 atoms): 7 s on 4 vCPUs (Intel Xeon).", "r²SCAN+rVV10 single point (29 atoms, 3×3×3 k-mesh, spin-polarised): 55 s on 4 vCPUs (AMD EPYC).", "r²SCAN+rVV10 single point, 71 runs (spin-polarised, light settings): from 17 s to 12 min (both of those: 29 atoms, 5×5×5 k-mesh) on 16 vCPUs, summing to 3.7 h.", "r²SCAN+rVV10 single point, 9 runs (spin-polarised, light settings): from 3.7 min (29 atoms, 5×5×5 k-mesh) to 27 min (58 atoms, 64 k-points) on 32 vCPUs, summing to 80 min.", "r²SCAN+rVV10 relaxation, 3 runs (29 atoms, 5×5×5 k-mesh, spin-polarised): from 16 s (5 steps) to 8.7 min (11 steps) on 16 vCPUs, summing to 9.6 min.", "r²SCAN+rVV10 single point (29 atoms, 5×5×5 k-mesh, light settings): 13 s on 4 vCPUs (AMD EPYC).", "r²SCAN+rVV10 single point, 23 runs (29 atoms, spin-polarised): from 7 s (5×5×5 k-mesh, light settings) to 11 min (7×7×7 k-mesh) on 16 vCPUs, summing to 25 min.", "r²SCAN+rVV10 single point, with its SCF unconverged, 4 runs (29 atoms, 5×5×5 k-mesh, spin-polarised, light settings): 5.8 to 10 min each on 16 vCPUs (AMD EPYC), summing to 32 min.", "r²SCAN+rVV10 single point with band energies, 2 runs (29 atoms, 7×7×7 k-mesh, spin-polarised): 5.0 min (bands at 210 k-points) and 10 min (bands at 211 k-points) on 16 vCPUs.", "Together these used 123 vCPU-hours."]}}